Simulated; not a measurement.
{"formula": "Ba2Sr3Sb3", "space_group": "P6_3/mcm", "property": "Bader charges", "method": {"name": "r²SCAN+rVV10, with Bader's analysis of the density", "program": "our DFT code", "known_error": "In our tests on over 100 crystals, our DFT code's and VASP's mean charges of an element differed by 0.01 e in the median, and by about 0.3 e at most, in perchlorates, where our DFT code's match a calculation with all the electrons."}, "notes": ["A Bader charge is not an oxidation state: in a salt it's usually smaller, and in an alloy it also counts how the atoms share the space.", "Our own script averages the atoms' charges, and gives any maximum of the density on a bond between two like atoms of a non-metal or metalloid to those atoms.", "Electrons between the atoms, as in an electride, count as an atom's unless the density has a maximum there.", "The values leave out spin–orbit coupling."], "caution": "The crystal's structure or ground state is in some doubt; see the notes after the results.", "structure": {"cell": {"a": 9.742, "c": 7.618}, "sites": [["Ba", "4d", "1/3", "2/3", 0], ["Sr", "6g", 0.2542, 0, 0.25], ["Sb", "6g", 0.6155, 0, 0.25]], "relaxed_in": "r²SCAN+rVV10", "starting_structure": "a calculated one from the Alexandria database"}, "values": {"mean_charges_e": {"Ba": 1.21, "Sr": 1.29, "Sb": -2.01}, "mean_basin_volumes_Å3": {"Ba": 29.0, "Sr": 26.0, "Sb": 56.5}, "electrons_outside_the_atoms_per_formula_unit": 0.26}, "ground_state": {"method": "r²SCAN+rVV10", "program": "our DFT code", "energy_above_hull_meV_per_atom": 20, "magnetic_order": "ferromagnetic", "kind_of_order_is_decided_in_this_method": false}, "notes_on_the_results": {"notes": ["The density has maxima away from the nuclei, whose 0.26 electrons per formula unit belong to no atom.", "The basins leave out 2% of the cell, where the density is under 0.001 electrons per bohr³ or belongs to no atom.", "The remaining notes are on the crystal's structure and ground state.", "The magnetic order is undecided, since a rougher run with opposed spins, which are slight within the atomic spheres, ended near or below parallel spins and wasn't followed up. DFT often gives a metal weak moments that the real one lacks, so this one's may not be real."]}, "run_times": {"this_property": ["Our DFT code, r²SCAN+rVV10 single point with Bader charges (16 atoms, 175 k-points, spin-polarised): 60 s on 16 vCPUs (AMD EPYC)."]}}